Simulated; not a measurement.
{"formula": "Ag5Br4F2", "space_group": "C2/m", "property": "Bader charges", "method": {"name": "r²SCAN+rVV10, with Bader's analysis of the density", "program": "our DFT code", "known_error": "In our tests on over 100 crystals, our DFT code's and VASP's mean charges of an element differed by 0.01 e in the median, and by about 0.3 e at most, in perchlorates, where our DFT code's match a calculation with all the electrons."}, "notes": ["Sites are numbered by element in the order of the structure's list, and are given only where an element's atoms differ by 0.05 e or more.", "A Bader charge is not an oxidation state: in a salt it's usually smaller, and in an alloy it also counts how the atoms share the space.", "Our own script averages the atoms' charges, and gives any maximum of the density on a bond between two like atoms of a non-metal or metalloid to those atoms.", "Electrons between the atoms, as in an electride, count as an atom's unless the density has a maximum there."], "caution": "The crystal's structure or ground state is in some doubt; see the notes after the results.", "values": {"mean_charges_e": {"Ag": 0.61, "Br": -0.41, "F": -0.71}, "charges_of_unlike_sites_e": {"Ag1": 0.77, "Ag2": 0.57}, "mean_basin_volumes_Å3": {"Ag": 18.9, "Br": 31.6, "F": 14.8}}, "structure": {"cell": {"a": 11.359, "b": 6.729, "c": 6.57, "beta": 93.8}, "sites": [["Ag", "2a", 0, 0, 0], ["Ag", "8j", 0.125, 0.2707, 0.5402], ["Br", "4i", 0.2088, 0, 0.2365], ["Br", "4i", 0.5579, 0, 0.2283], ["F", "4i", 0.1005, 0, 0.7314]], "relaxed_in": "r²SCAN+rVV10", "starting_structure": "a calculated one from the Alexandria database"}, "ground_state": {"method": "r²SCAN+rVV10", "program": "our DFT code", "energy_above_hull_meV_per_atom": 74, "magnetic_order": "none"}, "notes_on_the_results": {"notes": ["The remaining notes are on the crystal's structure and ground state.", "The crystal's relaxation moved far from the starting structure.", "By the formula's charges, there are holes on its Ag or its anions, which r²SCAN+rVV10 may spread too far. So the real crystal may have moments or a gap, as most other salts with such holes do in our calculations."]}, "run_times": {"this_property": ["Our DFT code, r²SCAN+rVV10 single point with Bader charges (11 atoms, 384 k-points): 21 s on 16 vCPUs (Intel Xeon)."]}}